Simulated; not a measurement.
{"formula": "UAs2O6", "space_group": "C2/m", "property": "one free layer's structure and bands, and the energy to peel it off the crystal", "method": {"name": "r²SCAN+rVV10, with HSE06 for the gap that is marked so", "program": "dft", "known_error": "In our tests its exfoliation energies lay within the wide scatter of measurements for three crystals and 35% under the one measurement for a fourth, the gaps of 11 monolayers were on average a fifth narrower than tunnelling spectra give on a substrate (which itself narrows them), and the ionisation energies of three dichalcogenides were within 0.15 eV of the usual values on a substrate, so that with the narrow gaps their affinities came out 0.4 to 0.6 eV too large, while wide-gap BN's ionisation energy was 1.5 eV too small. Those tests were all without HSE06."}, "notes": ["Here k is in the reciprocal vectors of the layer's cell.", "The layer's other figures leave out spin–orbit coupling.", "The shortest contact between the crystal's layers is O–O.", "The layer was relaxed with about 14 Å of vacuum between its images, keeping its symmetry, and wasn't tested for distortions or unstable vibrations. Its cell is converged to about 0.3% by its stress, with any steps made between relaxations in fixed cells.", "The space group and the ground state are the bulk crystal's, as are the sizes of the errors in the later notes, though their warnings about the method hold for the layer too.", "The remaining notes are on the crystal's structure and ground state.", "Where empty 5f levels set the gap, that in r²SCAN+rVV10 can be far narrower than a hybrid functional's, and we haven't tested it against measurement.", "With spin–orbit coupling a gap in r²SCAN+rVV10 is usually too narrow, so it needn't be nearer the real one than the gap without."], "caution": "Some of these results are doubtful; see the notes after them.", "values": {"exfoliation_energy_meV_per_Å2": 31.0, "exfoliation_energy_meV_per_atom": 88, "layer_band_gap_eV": 2.3, "layer_gap_is_direct": null, "layer_least_direct_gap_eV": 2.32, "layer_least_direct_gap_at": "Γ", "layer_band_gap_hse06_eV": 3.73, "layer_band_gap_with_spin_orbit_eV": 2.06, "layer_ionisation_energy_eV": 7.05, "layer_electron_affinity_eV": 4.75, "layer_magnetic_order": "none", "layer_thickness_between_outermost_nuclei_Å": 3.31, "layer_strain_when_freed_percent": {"least": -0.5, "greatest": 1.5}, "layer_spacing_in_the_crystal_Å": 4.77, "shortest_contact_between_layers_Å": 2.82}, "structure": {"free_layer": {"layer_group_in_its_standard_setting": "c2/m11", "cell": {"a": 4.036, "b": 6.735, "gamma": 107.43}, "columns": ["element", "x", "y", "height_Å"], "atoms": [["U", 0.0, 0.0, 0.0], ["As", 0.2827, 0.5654, -1.095], ["As", 0.7173, 0.4346, 1.095], ["O", 0.0501, 0.1003, -1.654], ["O", 0.4112, 0.8224, -0.553], ["O", 0.7878, 0.5756, -0.512], ["O", 0.2122, 0.4244, 0.512], ["O", 0.5888, 0.1777, 0.553], ["O", 0.9499, 0.8997, 1.654]], "relaxed_in": "r²SCAN+rVV10"}, "bulk_crystal": {"cell": {"a": 12.919, "b": 3.976, "c": 4.884, "beta": 102.12}, "sites": [["U", "2a", 0, 0, 0], ["As", "4i", 0.3019, 0, 0.2338], ["O", "4i", 0.0845, 0, 0.3422], ["O", "4i", 0.2047, 0, 0.8958], ["O", "4i", 0.4232, 0, 0.1242]], "relaxed_in": "r²SCAN+rVV10", "starting_structure": "a calculated one, made by putting other elements into a structure from the Materials Project or the Crystallography Open Database and relaxing it with the learned potential PET-OMat"}}, "ground_state": {"method": "r²SCAN+rVV10", "program": "dft", "energy_above_hull_meV_per_atom": 23, "magnetic_order": "none"}, "notes_on_the_results": {"notes": ["The layer's gap comes out indirect, with its valence top at Γ and its conduction bottom at k = (0.5, 0), but by under 0.1 eV, too little for the method to settle.", "In HSE06, by the DFT code, at the same positions and without spin–orbit coupling, the layer's gap is 3.73 eV, direct or nearly so. Spin–orbit coupling, which is left out, may narrow this gap, as it does those of UO₃'s forms by 0.4 to 1.0 eV (Wei et al., 2025). Without it, HSE06's gaps for four of those are 0.3 to 1.3 eV wider than the measured ones. A uranyl group also absorbs light from about 2.5 eV (Skrodzki et al., 2018, Sci. Rep. 8, 11629), by an excitation within the group, which a band gap leaves out. The crystal's gap in HSE06 is 3.08 eV.", "In the DFT code's r²SCAN+rVV10, the layer's gap is 2.06 eV with spin–orbit coupling and 2.30 eV without."]}, "run_times": {"this_property": ["r²SCAN+rVV10 single point, 6 runs (9 atoms): from 14 s (15 k-points, cell with vacuum) to 21 s (6×6×6 k-mesh) on 4 vCPUs (Intel Xeon), summing to 1.8 min.", "r²SCAN+rVV10 single point, 9 runs (9 atoms, 6×6×6 k-mesh): 5 to 13 s each on 16 vCPUs, summing to 85 s.", "r²SCAN+rVV10 relaxation in a fixed cell, 4 runs (9 atoms, 36 k-points, cell with vacuum, 6 steps): 12 to 15 s each on 16 vCPUs (Intel Xeon), summing to 54 s.", "r²SCAN+rVV10 single point with band energies, 4 runs (9 atoms, cell with vacuum): from 8 s (24 k-points, bands at 36 k-points) to 15 s (36 k-points, bands at 36 k-points) on 16 vCPUs (Intel Xeon), summing to 45 s.", "HSE06 single point with band energies, 2 runs (9 atoms): 46 s (100 k-points, bands at 1 k-point) and 2.6 min (24 k-points, bands at 2 k-points, cell with vacuum) on 16 vCPUs (Intel Xeon).", "r²SCAN+rVV10+SOC single point with band energies, 2 runs (9 atoms, 15 k-points, cell with vacuum): 10 s (bands at 11 k-points) and 18 s (with a search for the band edges over many further k-points) on 16 vCPUs (Intel Xeon).", "Together these used 2.0 vCPU-hours."]}}